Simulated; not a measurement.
{"fragment": "CF2", "formula": "CF2", "face": "Co(0001)", "about": "Part of a network of reactions for the thermal atomic layer deposition of Co on itself. The slab was cut from the crystal at rev-vdW-DF2's lattice (a = 2.478, c = 4.003 Å), and is 6.0 Å thick, with its lowest 50% of atoms held. It's a magnet in rev-vdW-DF2, with up to 1.7 μB on an atom, and the learned potentials that proposed its structures take no spin. In rev-vdW-DF2's tests of this slab with Cl, CO and an adatom, a finer k-mesh than the energies' moved an energy of adsorption by up to 0.02 eV (1.2%), a wider cell (where the site was the same) by 0.01 eV (0.7%), and more held layers by 0.02 eV (0.9%), where the percentages are of those energies' mean size. r²SCAN+rVV10 makes the clean slab a stronger magnet than rev-vdW-DF2 does (1.80 μB an atom against 1.67), and can stand apart on it: counted from CH₄ and H₂, it puts a C atom 0.67 eV higher, against at most 0.13 on the pure metals without spin.", "method": "Plane-wave PAW DFT. rev-vdW-DF2 made the structures and vibrations, from starts that learned potentials proposed, and r²SCAN+rVV10, optB88-vdW and RPBE are single points on those structures. optB88-vdW is close kin to rev-vdW-DF2, so their agreement shows little, and RPBE has no dispersion, so it binds large fragments too weakly. A star marks what is adsorbed. Each fragment is alone in its cell on a clean face, where a film that grows is crowded and rough. Energies are electronic, with no zero-point energy unless they say so. The slab is Co64, with its lowest 32 atoms held, in a cell of 0.85 nm² by 22.5 Å, with a dipole correction. Its k-mesh is 2×2 shifted for structures and 3×3 shifted for energies, which are extrapolated from a Gaussian smearing of 0.2 eV. Each energy had a search for lower electronic states. rev-vdW-DF2's also tested for a magnet, and the other methods have spin only where it found one. Free molecules and solids were relaxed in rev-vdW-DF2 too, in cells and meshes of their own, and each method has one cutoff for them and the slab. Atoms count as bonded within 1.22 times the sum of their covalent radii plus 0.1 Å, and hollows of different stacking aren't told apart. Wavenumbers are with the slab held still, so by the reduced mass the stretch of a bond to one of its atoms is too low, by up to about half where that atom is much the lighter.", "search": "The learned potential PET-MAD relaxed 112 starts, which were made by docking it at random sites. It then tried 64 changes to the lowest. Another learned potential relaxed 144 more starts. DFT relaxed 3 of the proposed structures.", "known_errors": ["Against 9 binding energies of H, O and small molecules on Ru, Rh and Ir, derived from measurements, the mean absolute error was 0.33 eV (29% of the mean size) in rev-vdW-DF2, 0.49 (43%) in r²SCAN+rVV10, 0.33 (29%) in optB88-vdW and 0.29 (25%) in RPBE. In rev-vdW-DF2, all of them were too strong. RPBE's error is mostly that of NH₃ and two alkanes, which it binds too weakly or not at all. In rev-vdW-DF2, 7 differences between them of over 0.2 eV (0.61 on average) were 25% off, and 100% had the right sign. So rev-vdW-DF2 missed our pass mark (0.2 eV and 25%, with differences under 50% off and 85% right in sign). Trends between faces are barely tested. No measured case had a halogen, a precursor or a large ligand, or was on Mo or a compound.", "A random 75 early fragments were searched again, about three times as hard and from another seed. In rev-vdW-DF2 that found a state over 0.1 eV lower (3% of a mean formation energy) in 6 of them, by at most 0.8 eV. The larger ones among them had had about 50 to 65 starts on PET-MAD, where later ones have 112."], "first_starts_that_became_something_else_on_PET-MAD": {"CF* + F*": 4}, "formation_energy_eV": {"reaction": "2 HF(g) + CH4(g) → CF2* + 3 H2(g)", "rev-vdW-DF2": 2.28, "r²SCAN+rVV10": 2.52, "optB88-vdW": 2.21, "RPBE": 3.07, "range": "0.86 eV, 34% of their mean size (0.31 eV without RPBE)", "signs": "agree"}, "in_rev-vdW-DF2": {"bonded": "C to 2 Co", "bonds_to_the_slab_Å": {"C2–Co(s)": [1.93, 1.93]}, "own_bonds_Å": {"F1–C2": 1.37, "C2–F3": 1.38}, "bader_charge_e": -0.49, "bader_charges_e": {"F1": -0.63, "C2": 0.76, "F3": -0.62}, "work_function_eV": {"clean": 5.21, "with_it": 5.46}, "d_band_centre_of_the_bonded_atoms_when_clean_eV": -1.39, "moment_of_the_cell_μB": {"clean": 106.89, "with_it": 105.66}, "largest_move_of_a_slab_atom_Å": 0.09, "wavenumbers_cm-1": "43 125 136 225 256 386 573 882 969", "poses_and_their_eV_above_it_on_the_structures_mesh": [["C to 2 Co", 0.0], ["C to 1 Co", 0.16]], "structure_Å": "F1 0.00 0.00 2.48; C2 0.00 1.04 1.58; F3 0.00 2.16 2.39; Co(s) -1.22 0.99 0.08; Co(s) 1.22 0.99 0.08"}, "run_times": ["a search for a fragment's poses with the learned potential PET-MAD (67 atoms): 394 s on 16 vCPUs (AMD EPYC).", "relaxations with a learned potential, and not DFT (67 atoms): 12 s on one shared H100.", "rev-vdW-DF2 relaxation of a slab, 4 runs (64 to 67 atoms): 82 to 335 s each on 16 vCPUs (AMD EPYC, Intel Xeon).", "rev-vdW-DF2 single point on a slab, with a search for lower electronic states, 3 runs (64 to 67 atoms): 138 to 532 s each on 16 vCPUs (Intel Xeon).", "r²SCAN+rVV10 single point on a slab, with a search for lower electronic states, 2 runs (64 to 67 atoms): 241 to 501 s each on 16 vCPUs (AMD EPYC, Intel Xeon).", "optB88-vdW single point on a slab, with a search for lower electronic states, 2 runs (64 to 67 atoms): 132 to 277 s each on 16 vCPUs (AMD EPYC, Intel Xeon).", "RPBE single point on a slab, with a search for lower electronic states, 2 runs (64 to 67 atoms): 124 to 179 s each on 16 vCPUs (AMD EPYC).", "rev-vdW-DF2 force constants of an adsorbate by finite differences in the DFT code (67 atoms): 400 s on 16 vCPUs (AMD EPYC)."]}